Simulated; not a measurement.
{"formula": "YScIn2O6", "space_group": "R3", "property": "Raman spectrum", "method": {"name": "harmonic modes at Γ, from force constants, Born charges and Raman tensors by perturbation theory in r²SCAN, with Placzek's formula for a powder's areas at 532 nm and 300 K, off resonance", "program": "The DFT code, with our own scripts for the modes, their symmetries and their areas", "known_error": "In our tests on 40 insulators, half of 110 measured Raman lines were met within 1.4%, and nine in ten within 7%; the line of largest area was the one that is measured strongest in 8 of 10 crystals (whose spectra we took from memory), and no efficiency was set against a measured one."}, "notes": ["Strongest means of largest area. Widths aren't calculated, and a narrow line may stand taller.", "Only a few kinds of bond are examined in naming a mode's motion, so it may also stretch others.", "Stability away from Γ wasn't calculated.", "The remaining notes are on the crystal's structure and ground state.", "The gap in r²SCAN is typically 20 to 30% too narrow, by our tests."], "caution": "Some of these results are doubtful; see the notes after them.", "values": {"lines_allowed_by_symmetry": 18, "strongest_line_cm-1": 382, "strongest_line_percent_of_area": 20, "strongest_line_efficiency_1e-9_per_cm_per_sr": 60, "total_efficiency_1e-9_per_cm_per_sr": 300, "lines": [{"frequency_cm-1": 141, "symmetry": "A", "area_percent_of_strongest": 1, "kinetic_energy_and_motion": "In 68%, Y 23%"}, {"frequency_cm-1": 176, "symmetry": "E", "area_percent_of_strongest": "<1", "kinetic_energy_and_motion": "In 78%, Y 17%"}, {"frequency_cm-1": 188, "symmetry": "A", "area_percent_of_strongest": 29, "kinetic_energy_and_motion": "In 48%, Y 32%, Sc 15%"}, {"frequency_cm-1": 199, "symmetry": "E", "area_percent_of_strongest": 11, "kinetic_energy_and_motion": "Y 45%, In 40%"}, {"frequency_cm-1": 247, "symmetry": "A", "area_percent_of_strongest": 27, "kinetic_energy_and_motion": "O 61%, Y 19%, In 18%"}, {"frequency_cm-1": 262, "symmetry": "E", "area_percent_of_strongest": 73, "kinetic_energy_and_motion": "O 54%, Sc 24%"}, {"frequency_cm-1": 270, "symmetry": "E", "area_percent_of_strongest": 53, "kinetic_energy_and_motion": "O 85%"}, {"frequency_cm-1": 304, "symmetry": "E", "area_percent_of_strongest": 9, "kinetic_energy_and_motion": "O 60%, Sc 37%"}, {"frequency_cm-1": 317, "symmetry": "A", "area_percent_of_strongest": 10, "kinetic_energy_and_motion": "Sc 61%, O 21%"}, {"frequency_cm-1": 364, "symmetry": "A", "area_percent_of_strongest": 5, "kinetic_energy_and_motion": "O 96%"}, {"frequency_cm-1": 382, "symmetry": "E", "area_percent_of_strongest": 100, "kinetic_energy_and_motion": "O 89%; stretches In–O"}, {"frequency_cm-1": 399, "symmetry": "E", "area_percent_of_strongest": 18, "kinetic_energy_and_motion": "O 90%; stretches In–O and Sc–O"}, {"frequency_cm-1": 434, "symmetry": "A", "area_percent_of_strongest": 26, "kinetic_energy_and_motion": "O 97%; stretches Sc–O"}, {"frequency_cm-1": 469, "symmetry": "E", "area_percent_of_strongest": 74, "kinetic_energy_and_motion": "O 96%"}, {"frequency_cm-1": 481, "symmetry": "A", "area_percent_of_strongest": 36, "kinetic_energy_and_motion": "O 98%; stretches In–O"}, {"frequency_cm-1": 549, "symmetry": "E", "area_percent_of_strongest": 26, "kinetic_energy_and_motion": "O 97%; stretches In–O"}, {"frequency_cm-1": 563, "symmetry": "A", "area_percent_of_strongest": 3, "kinetic_energy_and_motion": "O 100%; stretches In–O"}, {"frequency_cm-1": 611, "symmetry": "A", "area_percent_of_strongest": "<1", "kinetic_energy_and_motion": "O 100%; stretches In–O"}], "optical_modes_by_where_symmetry_allows_them": {"Raman and infrared": "9A + 9E"}, "mean_electronic_permittivity": 4.23}, "structure": {"cell": {"a": 5.528, "c": 14.673}, "sites": [["Y", "3a", 0, 0, 0], ["Sc", "3a", 0, 0, 0.493], ["In", "3a", 0, 0, 0.281], ["In", "3a", 0, 0, 0.7845], ["O", "9b", 0.0136, 0.7191, 0.391], ["O", "9b", 0.0309, 0.3575, 0.5541]], "relaxed_in": "r²SCAN", "starting_structure": "a calculated one from the Alexandria database"}, "ground_state": {"method": "r²SCAN", "program": "dft", "energy_above_hull_meV_per_atom": 58, "magnetic_order": "none"}, "notes_on_the_results": {"notes": ["The line at 469 cm⁻¹ is 74% as strong as the strongest, so the calculation's error could make them change places.", "For the three strongest lines, the sites with at least 15% of the kinetic energy are: O2 (61%) and O1 (28%) in the E line at 382 cm⁻¹; O2 (56%) and O1 (40%) in the E line at 469 cm⁻¹; O1 (36%), Sc (24%) and O2 (18%) in the E line at 262 cm⁻¹. An element's sites are numbered in the structure's order.", "Polar modes are given at their transverse frequencies, with only the Raman area that is scattered within about 15 cm⁻¹ of those. Their longitudinal and oblique waves scatter at other frequencies, up to 641 cm⁻¹, and are left out of the lines, the total and the shares."]}, "run_times": {"this_property": ["r²SCAN DFPT Γ-point phonons, permittivity and Born charges with their ground state (10 atoms, 4×4×4 k-mesh, further k-points of its own for the field's response): 22 s on 16 vCPUs (AMD EPYC).", "r²SCAN DFPT Raman tensors and χ⁽²⁾ with their ground state (10 atoms, 3×3×3 k-mesh, 5×5×5 k-mesh for the density and further k-points of its own for the field's response): 33 s on 16 vCPUs (AMD EPYC).", "Together these used 15 vCPU-minutes."]}}